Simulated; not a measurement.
{"title": "Ligand's substitution by a radical, on α-cristobalite SiO₂(101) with 4.9 single silanols per nm²: first SiMe₃(NMe₂) binds at O–H and loses NMe₂ as HNMe₂; and in this step the radical O replaces the grafted group's Me, which leaves as a radical", "sort": "ligand's substitution by a radical", "process": "Steps of this sort occur in a plasma's half-cycle of atomic layer deposition. These molecules and this surface are one of many combinations that were calculated for comparison, and need not be a working process.", "equation": "O–SiMe₃* + O → O–SiOMe₂* + Me", "notation": "A star marks what is bound to the surface. The atoms before a grafted atom count the surface's hydrogens that its ligands have taken, and it may be bonded to more. Me is methyl and NMe₂ is dimethylamido.", "surface": "α-cristobalite SiO₂(101) with 4.9 single silanols per nm², carrying the product of O–H* + SiMe₃(NMe₂) → O–SiMe₃* + HNMe₂. Its Si atom is bonded to one O of the face's own", "molecules": ["SiMe₃(NMe₂), (dimethylamino)trimethylsilane (DMATMS)", "O, oxygen atom"], "series": [{"series": "on α-cristobalite SiO₂(101) with 4.9 single silanols per nm²: first a precursor of Si binds at O–H and loses NMe₂ as HNMe₂; and in this step the radical O replaces the grafted group's Me, which leaves as a radical", "what_changes": "the rest of the precursor", "here": "SiMe₃(NMe₂)"}, {"series": "on α-cristobalite SiO₂(101) with 4.9 single silanols per nm²: first SiMe₃(NMe₂) binds at O–H and loses NMe₂ as HNMe₂; and in this step the radical R replaces the grafted group's Me, which leaves as a radical", "what_changes": "the radical R", "here": "O"}], "method": {"slab": "The slab was cut from the bulk crystal, with two sheets of tetrahedra. Its lowest layers are held at the bulk's places, and their cut bonds are capped with H. Its top was annealed with the learned potential PET-MAD-S 1.6, and r²SCAN+rVV10 then chose among several forms. The cell has r²SCAN+rVV10's own lattice constants. For this record DFT relaxed all but the 40 held atoms of the slab's 124 (Si₃₃C₃H₂₄O₆₄), in a periodic cell of 12.86 by 12.86 Å at 99° (1.63 nm²) that is 27.5 Å high. Any DFT that went into making the slab beforehand, as for its lattice constants, was done in our DFT code, another plane-wave PAW code.", "dft": "Plane-wave PAW DFT in VASP 6.6.1, with a cutoff of 500 eV, the Γ point alone, Gaussian smearing of 0.01 eV and a dipole correction. Each gas is one molecule in a box, at the same cutoff. The PAW datasets are VASP's C_GW_new, H_GW, O_GW_new and Si, whose projectors are applied in real space on slabs. Structures were converged on r²SCAN+rVV10's own forces, to 0.03 eV/Å unless a doubt says otherwise, by our optimiser, in which a learned potential only chooses the next point, or for some of this step's minima by a preconditioned L-BFGS on DFT's forces alone. Each energy is then a single point from a fresh start, with its total moment held at a whole number. Where a closed shell on a slab had orbitals that polarise easily, or a narrow gap, a start with opposed moments was tried too, and a triplet if that won, if the gap was narrow or, in r²SCAN+rVV10, if one atom had filled and empty levels close together. A molecule with a small gap was tried at other total moments. Other methods began from r²SCAN+rVV10's moments, and on a slab kept an open shell's total. The lowest state is given, and that search can miss a lower one. The values in HSE06-D3(BJ), rev-vdW-DF2 and RPBE are such single points on r²SCAN+rVV10's structures, and not those methods' own minima or saddles. RPBE has no dispersion term, so can put a state that dispersion binds, as it does a large adsorbed molecule, far too high. Short launches in RPBE start each run, seed its spins, and print the charges of r²SCAN+rVV10's orbitals, which they then hold still. Their energies and forces, of which VASP can warn, aren't used.", "search": "The radical was set down by rule at the 2 most open sites, and the path was sought in DFT from there. A wider search, with a learned potential, gave no path that DFT followed without other bonds changing. Another path, or another reaction altogether, may exist.", "zero_point_terms": "They are harmonic, from the vibrations of 15 atoms at and around the reacting bonds, with all the others held. Each is for r²SCAN+rVV10's own states, and needn't suit a method whose value is between others. DFT's are from central differences of 0.03 Å, which soften the turning of an X–H, so that a free H₂'s or HF's reads up to about 200i cm⁻¹. "}, "known_errors": ["This sort of step hasn't been checked against measurements. Where 17 of our saddles' energies from the gas were set against experiments, mostly for small molecules on silicon and metals, r²SCAN+rVV10 was off by 0.38 eV on average (70% of their mean size), and too low in 16. On the same structures the error was 0.30 eV (55%) in rev-vdW-DF2, 0.28 eV (51%) in RPBE. These checks, and any counts of repeated searches, are from calculations in our DFT code, another code. On our DFT code's structures for 81 cases, VASP's barriers and energies differed from that code's by a mean 0.016 eV in r²SCAN+rVV10 (1.4% of their mean size), by 0.009 eV or less in HSE06-D3(BJ) and RPBE (under 1%), and by 0.031 eV in rev-vdW-DF2 (3%). In the 38 quickest of 64 cases that were repeated whole, r²SCAN+rVV10's values differed by a median 0.013 eV (1%). But three of those searches ended with another path or site, and had values up to fourfold, or 1.5 eV, apart.", "In our DFT code, a finer k-mesh moved barriers and reaction energies by under 0.01 eV on average (under 1%), and by 0.17 eV at most.", "Energies are electronic ones, extrapolated to no smearing, with no zero-point, thermal or entropy terms and no spin–orbit coupling. They hold for this slab and coverage, and the slab's size wasn't varied for this case."], "doubts": ["Some of these results are doubtful; see the notes after them."], "reacting_bonds": {"site_and_mechanism": "at the grafted Si", "bonds_to_form": ["Si112–O125"], "bonds_to_break": ["Si112–C121"]}, "outcome": "No barrier was found along this path. DFT followed it downhill to the reacted state. It starts 0.06 eV below the reactants apart, with the gas's nearest atom 2.2 Å from one of the surface's. That took a rough scan of the bonds' lengths out of a shallow minimum, which rose by no more than 0.06 eV.", "values": [{"quantity": "barrier from the path's start to its end", "definition": "No saddle was found, in r²SCAN+rVV10. The other methods didn't test that.", "eV": null, "withheld_because": ["Relaxed again in a lower electronic state, the path's end reacted further, so it isn't the equation's product."]}, {"quantity": "largest rise, with further reactions", "definition": "Each method's own largest rise from one state to a later one, between the reactants and the products, among the states that it calculated. In r²SCAN+rVV10 it's from the path's end to the products apart. It isn't that of the equation as written, since other bonds have changed too (in the path's end, C121–O125 formed).", "eV": null, "withheld_because": ["Relaxed again in a lower electronic state, the path's end reacted further, so it isn't the equation's product."]}, {"quantity": "adsorption energy", "definition": "The energy of the path's start less that of the reactants apart. It's negative where the gas binds, before it reacts. That state is only where the aimed path led.", "eV": {"r²SCAN+rVV10": -0.06, "HSE06-D3(BJ)": -0.03, "rev-vdW-DF2": -0.08, "RPBE": 0.01}, "agreement": "The slab's 3 methods with dispersion agree on the sign, and span 0.05 eV.", "zero_point_term_to_add_eV": {"r²SCAN+rVV10": -0.01}}, {"quantity": "reaction energy", "definition": "The energy of the products apart less that of the reactants apart. It's negative where the step releases energy. The surface after was relaxed from this path's end, and may not be in its lowest form.", "eV": {"r²SCAN+rVV10": -1.21, "HSE06-D3(BJ)": -0.87, "rev-vdW-DF2": -1.21, "RPBE": -1.28}, "agreement": "The slab's 3 methods with dispersion agree on the sign, and span 0.34 eV, or 28% of r²SCAN+rVV10's value. RPBE, without dispersion, has the same sign as r²SCAN+rVV10.", "zero_point_term_to_add_eV": {"r²SCAN+rVV10": -0.13}}, {"quantity": "reaction energy to the lowest product found", "definition": "The same equation's energy, to the lowest product of a separate search over sites and conformers, which a learned potential proposed and DFT relaxed. No path to that product was calculated. This case's series take this value. Its route or site, before it relaxed: at the grafted Si. In it Si112 is bonded to O125, O98, C121 and C113; O125 is bonded to Si112.", "eV": {"r²SCAN+rVV10": -1.57, "HSE06-D3(BJ)": -1.14, "rev-vdW-DF2": -1.65, "RPBE": -1.57}, "agreement": "The slab's 3 methods with dispersion agree on the sign, and span 0.51 eV, or 32% of r²SCAN+rVV10's value. RPBE, without dispersion, has the same sign as r²SCAN+rVV10."}, {"quantity": "reaction energy before anything leaves, with further reactions", "definition": "The energy of the path's end less that of the reactants apart. It isn't that of the equation as written, since other bonds have changed too (in the path's end, C121–O125 formed).", "eV": null, "withheld_because": ["Relaxed again in a lower electronic state, the path's end reacted further, so it isn't the equation's product."]}, {"quantity": "desorption energy of what leaves, with further reactions", "definition": "The energy of the products apart less that of the path's end. It includes the surface's relaxation afterwards, and no barrier to it was searched for. It isn't that of the equation as written, since other bonds have changed too (in the path's end, C121–O125 formed).", "eV": null, "withheld_because": ["Relaxed again in a lower electronic state, the path's end reacted further, so it isn't the equation's product."]}], "notes": ["HSE06-D3(BJ)'s exact exchange is on VASP's coarser grid (PRECFOCK = Fast). "], "states": {"about": "All of these are r²SCAN+rVV10's, unless a key names another method. An atom's number is its place in the cell, and a bonded neighbour is any atom within about 1.3 times the sum of the covalent radii, which at a saddle can be a mere contact. Energies count from the surface before the step, with any arriving gas far away. Stiff vibrations are the harmonic ones above 1300 cm⁻¹, of the atoms around the reacting bonds alone. An atom's moment is that within its Voronoi cell. A slab's gap and edges are those of the whole thin slab at its k-points, surface states and underside included, so they aren't the material's own. Where a molecule has no bound empty level, its LUMO is a state of its box. The dipole is the whole cell's, and is positive where its positive end is on top. Bader's charges are from VASP's smooth valence density, in basins that critic2 found, and in tests lay up to 0.23 e from those of our DFT code (about 6% of Si's, and 10% of H's). ", "in_order": [{"state": "the surface before the step", "is": "a minimum", "lengths_Å": {"Si112–C121": 1.86}, "bonded_neighbours_Å": {"Si112": "O98 1.67, C121 1.86, C117 1.86, C113 1.86", "C121": "H124 1.09, H122 1.09, H123 1.09, Si112 1.86"}, "bader_charges_e": {"Si112": 2.9, "C121": -0.73}, "gap_eV": {"r²SCAN+rVV10": 5.97, "HSE06-D3(BJ)": 6.8}, "band_edges_from_the_vacuum_eV": {"r²SCAN+rVV10": {"highest_filled": -7.34, "lowest_empty": -1.37}, "HSE06-D3(BJ)": {"highest_filled": -8.01, "lowest_empty": -1.21}}, "dipole_e_Å": 0.12}, {"state": "the arriving gas", "is": "an atom of O", "bonded_neighbours_Å": {"O125": "none"}, "bader_charges_e": {"O125": 0.0}, "moments_muB": {"molecule": 2.0, "O125": 2.0}}, {"state": "the path's start", "is": "a minimum", "energy_eV": -0.06, "lengths_Å": {"Si112–O125": 3.55, "Si112–C121": 1.86}, "bonded_neighbours_Å": {"Si112": "O98 1.67, C117 1.86, C121 1.86, C113 1.86", "C121": "H124 1.09, H123 1.09, H122 1.09, Si112 1.86", "O125": "none"}, "bader_charges_e": {"Si112": 2.9, "C121": -0.74, "O125": -0.03}, "moments_muB": {"cell": 2.0, "O125": 1.95}, "gap_eV": {"r²SCAN+rVV10": 1.75, "HSE06-D3(BJ)": 3.12}, "dipole_e_Å": 0.07}, {"state": "the path's end", "is": "a minimum", "lengths_Å": {"Si112–O125": 1.64, "Si112–C121": 2.69}, "bonded_neighbours_Å": {"Si112": "O125 1.64, O98 1.66, C113 1.85, C117 1.85", "C121": "H124 1.09, H123 1.10, H122 1.10, O125 1.42", "O125": "C121 1.42, Si112 1.64"}, "bader_charges_e": {"Si112": 3.01, "C121": 0.62, "O125": -1.38}, "gap_eV": {"r²SCAN+rVV10": 5.61, "HSE06-D3(BJ)": 6.62}, "dipole_e_Å": 0.03, "other_bonds_since_the_reactants": "C121–O125 formed"}, {"state": "the surface after the step", "is": "a minimum", "lengths_Å": {"Si112–O125": 1.64}, "bonded_neighbours_Å": {"Si112": "O125 1.64, O98 1.65, C113 1.86, C117 1.87", "O125": "Si112 1.64"}, "bader_charges_e": {"Si112": 2.98, "O125": -0.93}, "moments_muB": {"cell": 1.0, "O125": 0.85}, "gap_eV": {"r²SCAN+rVV10": 1.96, "HSE06-D3(BJ)": 3.42}, "band_edges_from_the_vacuum_eV": {"r²SCAN+rVV10": {"highest_filled": -7.54, "lowest_empty": -5.58}, "HSE06-D3(BJ)": {"highest_filled": -8.42, "lowest_empty": -5.0}}, "dipole_e_Å": 0.04}, {"state": "the leaving gas", "is": "a molecule of CH₃", "stiff_vibrations_per_cm": [1389, 1397, 3105, 3289, 3292], "bonded_neighbours_Å": {"C121": "H123 1.08, H122 1.08, H124 1.08"}, "bader_charges_e": {"C121": -0.12}, "moments_muB": {"molecule": 1.0, "C121": 0.73}, "homo_lumo_gap_eV": {"r²SCAN+rVV10": 3.83, "HSE06-D3(BJ)": 4.4}}]}, "structures": {"about": "Positions in Å of the reacting groups and the atoms that hold them, with the vacuum along +z. The slab is periodic in its plane, so two bonded atoms may be printed a cell apart. The minima and saddles are r²SCAN+rVV10's.", "the path's start": "O98 1.26 11.28 13.83; Si112 1.07 10.83 15.42; C113 1.87 12.18 16.41; C117 -0.75 10.69 15.76; C121 1.93 9.20 15.69; H122 1.43 8.39 15.14; H123 1.92 8.92 16.75; H124 2.97 9.23 15.36; O125 0.97 10.72 18.97", "the path's end": "O98 1.22 11.29 13.84; Si112 0.86 11.06 15.44; C113 2.03 12.10 16.42; C117 -0.92 11.47 15.69; C121 0.22 8.45 15.59; H122 -0.29 8.57 14.62; H123 -0.53 8.40 16.38; H124 0.77 7.50 15.56; O125 1.15 9.50 15.84"}, "notes_on_the_results": {"doubts": ["By the path's end, C121–O125 formed too. The equation doesn't show that, and the energies include it.", "A lower electronic state turned up at the path's end, and was relaxed there. The path itself was followed in a higher one.", "The total spin changes between the path's start and the path's end. The crossing between the spin states wasn't calculated, and may lie higher or slow the step."]}, "run_times": ["search for the lowest product with the learned potential PET-MAD and D3(BJ), 2 runs (125 to 134 atoms): 757 to 814 s each on 16 vCPUs (AMD EPYC).", "first guesses at the step's saddles with the learned potential PET-MAD and D3(BJ) (134 atoms): 483 s on 16 vCPUs (AMD EPYC).", "relaxations with a learned potential, and not DFT (124 atoms): 42 s on one shared H100.", "checks of the proposed structures with the learned potential PET-MAD and D3(BJ) (134 atoms): 61 s on 8 vCPUs (Intel Xeon).", "r²SCAN+rVV10 relaxation in VASP, with the learned potential PET-MAD choosing the steps (112 atoms): 765 s on 16 vCPUs (AMD EPYC).", "r²SCAN+rVV10 single point in VASP, after a rough start in RPBE, 17 runs (112 to 125 atoms): 261 to 4,521 s each on 32 vCPUs (AMD EPYC, Intel Xeon).", "r²SCAN+rVV10 relaxation of a molecule in VASP, with the learned potential PET-MAD choosing the steps, 3 runs (1 to 22 atoms): 120 to 1,838 s each on 8 vCPUs (AMD EPYC).", "r²SCAN+rVV10 single point of a molecule in VASP, after a rough start in RPBE, 3 runs (1 to 22 atoms): 244 to 488 s each on 8 vCPUs (AMD EPYC).", "r²SCAN+rVV10 relaxation in VASP, with the learned potential PET-MAD choosing the steps, 9 runs (121 to 124 atoms): 317 to 3,461 s each on 32 vCPUs (AMD EPYC, Intel Xeon).", "search for the step's paths with the learned potential PET-MAD and D3(BJ) (125 atoms): 2,198 s on 16 vCPUs (AMD EPYC).", "rev-vdW-DF2 single point of a molecule in VASP, after a rough start in RPBE, 2 runs (1 to 4 atoms): 159 to 205 s each on 8 vCPUs (AMD EPYC).", "RPBE single point of a molecule in VASP, after a rough start in RPBE, 2 runs (1 to 4 atoms): 93 to 118 s each on 8 vCPUs (AMD EPYC).", "HSE06-D3(BJ) single point of a molecule in VASP, after a rough start in RPBE, 2 runs (1 to 4 atoms): 65 to 144 s each on 8 vCPUs (AMD EPYC).", "rev-vdW-DF2 single point in VASP, after a rough start in RPBE, 7 runs (121 to 125 atoms): 191 to 798 s each on 16 vCPUs (AMD EPYC, Intel Xeon).", "RPBE single point in VASP, after a rough start in RPBE, 7 runs (121 to 125 atoms): 322 to 833 s each on 16 vCPUs (AMD EPYC, Intel Xeon).", "HSE06-D3(BJ) single point in VASP, after a rough start in RPBE, 7 runs (121 to 125 atoms): 324 to 12,365 s each on 32 vCPUs (AMD EPYC).", "r²SCAN+rVV10 force constants by finite differences in VASP, 6 runs (121 to 125 atoms): 4,582 to 12,457 s each on 32 vCPUs (AMD EPYC, Intel Xeon).", "r²SCAN+rVV10 force constants by finite differences in VASP, 2 runs (1 to 4 atoms): 680 to 2,007 s each on 8 vCPUs (AMD EPYC).", "r²SCAN+rVV10 search for saddles and their ends in VASP, with the learned potential PET-MAD choosing the steps, 2 runs (125 atoms): 86,422 to 87,028 s each on 32 vCPUs (AMD EPYC).", "r²SCAN+rVV10 relaxation in VASP, by a preconditioned L-BFGS, 6 runs (121 to 125 atoms): 1,743 to 18,096 s each on 32 vCPUs (AMD EPYC, Intel Xeon)."]}